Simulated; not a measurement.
{"formula": "LaC", "space_group": "C2/m", "property": "optical response and colour of a metal", "method": {"name": "r²SCAN", "program": "dft", "known_error": "In our tests on 21 metals, its reflectance near 633 nm missed the measured one by 4 percentage points in the median, but by 19 to 28 in copper, TiN and AuAl₂, and in an earlier test by 38 in VN."}, "notes": ["The spectrum is that of independent particles, without local fields or spin–orbit coupling. The free electrons' damping isn't calculated, but taken as 0.1 eV. The transitions between bands are smeared by 0.1 eV, and their lifetimes, which would smooth peaks and dips, are left out.", "A reflectance is a flat surface's at normal incidence, and the colour is that of its mirror reflection in daylight. They and ε are means over polarisations. The film is free-standing and has that mean ε, and the sunlight is AM1.5G. The sphere is far smaller than the wavelength, and a value for a range is a mean over photon energy.", "r²SCAN misplaces the f levels of La, so the transitions from or to them are unreliable.", "The lowest plasmon is taken as the first energy at which ε₁ rises through zero with an ε₂ under 2, or under 5 if that zero is sharp. The strongest peak of energy loss can lie far higher. Over 8 eV ε₁ often grazes zero, so the plasmon can be many eV wide, and another zero could have counted. Its energy hasn't been tested against measurement."], "caution": "The crystal's structure or ground state is in some doubt; see the notes after the results.", "structure": {"cell": {"a": 8.59, "b": 4.077, "c": 5.817, "beta": 127.37}, "sites": [["La", "4i", 0.2486, 0, 0.2485], ["C", "4i", 0.026, 0, 0.4078]], "relaxed_in": "r²SCAN", "starting_structure": "a calculated one from the Alexandria database"}, "values": {"unscreened_plasma_energy_of_free_electrons_eV": 2.74, "least_unscreened_plasma_energy_over_polarisations_eV": 2.45, "polarisation_of_plasmon_and_onset": "in the direction in which the crystal conducts best", "lowest_plasmon_eV": 12.9, "interband_onset_eV": null, "reflectance_percent": {"450 nm": 42, "550 nm": 44, "633 nm": 44, "650 nm": 46}, "permittivity_at_633_nm": {"ε1": -0.53, "ε2": 10}, "interband_ε2": {"0.5 eV": 43, "0.75 eV": 38, "1 eV": 28, "1.25 eV": 24, "1.5 eV": 17, "2 eV": 10, "3 eV": 6.4, "5 eV": 6.6}, "plasmonic_quality_−ε1/ε2_at_633_nm": 0.05, "colour_CIELAB": {"L*": 72, "a*": 0, "b*": 2, "C*": 2}, "sunlight_absorbed_by_an_opaque_piece_percent": 49, "daylight_through_a_10_nm_film_percent": 39, "width_of_hyperbolic_range_eV": 0.0, "absorption_of_a_small_sphere_in_water_um2_per_um3": {"400 to 700 nm": 25, "700 to 1350 nm": 7.8}, "mean_interband_ε2_from_800_to_2500_nm": 29}, "ground_state": {"method": "r²SCAN", "program": "dft", "energy_above_hull_meV_per_atom": 41, "magnetic_order": "none"}, "notes_on_the_results": {"notes": ["The free electrons' plasma energy is 2.74 eV (3.2 at 4° from c, 2.5 nearly perpendicular to the bc plane and 2.5 along b). The plasmon is given for light polarised in the direction in which the crystal conducts best. That polarisation's ε₁ first rises through zero at 3.36 eV, but with an ε₂ of 5.1 that is too damped to count as a plasmon. The lowest zero that is sharp, or has little loss, is the plasmon at 12.90 eV.", "Up to 8 eV, the mean ε₂ of the transitions between bands has a local peak of 7.7 at 4.5 eV. For light polarised in the direction in which the crystal conducts best, the ε₂ of the transitions between bands is already over 1 at 0.3 eV, the lowest energy that is looked at, so no onset is given. A clear window, in which it stays under 1 just above the plasmon, is looked for only where the plasmon lies under 5 eV.", "At 633 nm, by axis, ε is −3.9 + 11i at 7° from c, −1.1 + 11i along b and 3.3 + 9.0i nearly perpendicular to the bc plane. Depending on the polarisation, the reflectance runs from 35 to 52%, a contrast of 17 points.", "Between 0.5 and 5 eV, a small sphere of it in water absorbs with its most prominent peak at 3.10 eV, where its cross-section for each volume is 41 μm² per μm³ and ε is −1.6 + 6.3i for the polarisation that absorbs most. By 5 eV that cross-section has risen further, to 50. The sphere's plasmon needs ε₁ near −3.5 and a small ε₂.", "From 1.64 eV to 3.36 eV, ε₁ is negative for one polarisation and positive for another, and that is the widest of several such stretches. But to count as hyperbolic it has to be larger in size than ε₂ in both, and no such range is 0.05 eV wide. Within that stretch it comes nearest at 1.94 eV, where ε is −4.2 + 11i at 7° from c and 3.2 + 8.9i nearly perpendicular to the bc plane.", "The remaining notes are on the crystal's structure and ground state.", "The crystal lies 41 meV per atom above another structure of this formula, one from Alexandria in space group P-1."]}, "run_times": {"this_property": ["r²SCAN single point with independent-particle optics (4 atoms, 720 k-points, 360-point k-mesh for the optics, 64 bands, k·p interpolation between the k-points): 2.8 min on 4 vCPUs (Intel Xeon)."]}}